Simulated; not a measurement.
{"formula": "Ca5Au6Zn", "space_group": "Immm", "property": "electric field gradients and quadrupole couplings", "method": {"name": "r²SCAN", "program": "dft", "known_error": "These runs use's own PAW data, which differ from the ground state's."}, "notes": ["The gradients are for atoms at rest. Vzz is the tensor's principal value of largest size. A coupling is the size of eQVzz/h, for the isotope's tabulated quadrupole moment Q (Stone, IAEA, INDC(NDS)-0833, 2021). A site's number counts its element's sites in the structure's order.", "Spin–orbit coupling is left out, which can move the gradients at and beside Au. In our tests it moved some heavy elements' by next to nothing, and Bi's in Bi₂Se₃ by over half."], "caution": "Some of these results are doubtful; see the notes after them.", "values": {"sites": {"Ca1": {"Vzz_1e21_V_per_m2": -0.93, "asymmetry": 0.42, "isotope": "43Ca", "quadrupole_coupling_size_MHz": 0.919, "highest_NQR_line_MHz": 0.193}, "Ca2": {"Vzz_1e21_V_per_m2": -0.93, "asymmetry": 0.26, "isotope": "43Ca", "quadrupole_coupling_size_MHz": 0.915, "highest_NQR_line_MHz": 0.195}, "Ca3": {"Vzz_1e21_V_per_m2": null}, "Au1": {"Vzz_1e21_V_per_m2": -14.8, "asymmetry": 0.46, "Vzz_axis": "along a", "isotope": "197Au", "quadrupole_coupling_size_MHz": 196, "highest_NQR_line_MHz": 101}, "Au2": {"Vzz_1e21_V_per_m2": -13.4, "asymmetry": 0.13, "Vzz_axis": "at 15° to its shortest bond (to Zn)", "isotope": "197Au", "quadrupole_coupling_size_MHz": 178, "highest_NQR_line_MHz": 89.1}, "Zn": {"Vzz_1e21_V_per_m2": -1.68, "asymmetry": 0.17, "isotope": "67Zn", "quadrupole_coupling_size_MHz": 4.94, "highest_NQR_line_MHz": 1.47}}}, "structure": {"cell": {"a": 5.056, "b": 7.07, "c": 14.87}, "sites": [["Ca", "2a", 0, 0, 0], ["Ca", "4i", 0, 0, 0.3254], ["Ca", "4j", 0.5, 0, 0.1646], ["Au", "4h", 0, 0.2268, 0.5], ["Au", "8l", 0, 0.2754, 0.1516], ["Zn", "2d", 0.5, 0, 0.5]], "relaxed_in": "r²SCAN", "starting_structure": "a calculated one from the Alexandria database"}, "ground_state": {"method": "r²SCAN", "program": "dft", "energy_above_hull_meV_per_atom": 84, "magnetic_order": "none"}, "notes_on_the_results": {"notes": ["In 10²¹ V/m², Vzz comes out as +0.15 (asymmetry 0.50) at Ca3. That isn't given as a value, since it changes much with the k-points.", "By Löwdin's projections in the DFT code, Au1's d orbitals hold 9.73 electrons, and dxy + dx²−y² − (dxz + dyz)/2 − dz² is −0.01, with z along the axis of Vzz; Au2's d orbitals hold 9.71 electrons, and dxy + dx²−y² − (dxz + dyz)/2 − dz² is −0.01, with z along the axis of Vzz. These counts move charge from anions to cations, so they compare only between sites with like neighbours, and to about 0.03 electron. A positive imbalance makes Vzz more positive, but uneven p orbitals, which aren't counted, often outweigh it.", "The gradient at Au1 and Au2 is less sure than the known error says. Those of linear gold(I) were 11 to 38% too small, and those of square-planar gold(III) up to 1.9 mm/s off, most of all where the measured one is near zero.", "At Ca1, Ca2 and Zn, a coarser mesh of k-points may change the gradient by up to a quarter, or by 0.04 × 10²¹ V/m² where it is small.", "The remaining notes are on the crystal's structure and ground state.", "The crystal's relaxation began in space group C2/m with 12 atoms in the primitive cell, and ended within 0.03 Å of the higher symmetry of space group Immm."]}, "run_times": {"this_property": ["r²SCAN single point with electric field gradients (12 atoms, 784 k-points): 52 s on 16 vCPUs (Intel Xeon).", "r²SCAN single point with electric field gradients on a coarser k-mesh as a check (12 atoms, 320 k-points): 53 s on 4 vCPUs (Intel Xeon).", "r²SCAN single point (12 atoms, 360 k-points): 15 s on 16 vCPUs (AMD EPYC).", "Together these used 21 vCPU-minutes."]}}